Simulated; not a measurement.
{"formula": "CsFe(SeO4)2", "space_group": "P-3m1", "property": "band gap and magnetic moments under pressure", "method": {"name": "r²SCAN+U (U = 2.5 eV on Fe), from cells of slightly less and more volume with the shape and atoms relaxed, at 0 K", "program": "dft", "known_error": "In our tests of r²SCAN on nine mostly stiff crystals without moments, the gap's dE/d ln V was on average 1.0 eV from the measured one and its dE/dP 7 meV per GPa, though a soft crystal's error per GPa can be many times that, and those tests say nothing of a magnet's slopes."}, "notes": ["The remaining notes are on the crystal's structure and ground state.", "In our tests on oxides, the gap in r²SCAN with a U missed measured ones by 0.5 eV on average, and was about as often too wide as too narrow.", "r²SCAN+U can choose the wrong magnetic order, or give one to a crystal that really has none."], "caution": "Some of these results are doubtful; see the notes after them.", "values": {"gap_slope_with_pressure_meV_per_GPa": null, "gap_slope_with_log_volume_eV": null, "least_direct_gap_slope_with_log_volume_eV": null, "log_moment_slope_with_log_volume": null, "hydrostatic_bulk_modulus_GPa": null}, "structure": {"cell": {"a": 5.412, "c": 8.556}, "sites": [["Cs", "1a", 0, 0, 0], ["Fe", "1b", 0, 0, 0.5], ["Se", "2d", "1/3", "2/3", 0.295], ["O", "2d", "1/3", "2/3", 0.1063], ["O", "6i", 0.1672, 0.8328, 0.3569]], "relaxed_in": "r²SCAN+U (U = 2.5 eV on Fe)", "starting_structure": "a calculated one from the Materials Cloud three-dimensional crystals database, as copied in the data set Massive Atomic Diversity"}, "ground_state": {"method": "r²SCAN+U", "program": "dft", "energy_above_hull_meV_per_atom": 46, "band_gap_eV": 2.47, "magnetic_order": "antiferromagnetic"}, "notes_on_the_results": {"notes": ["Under pressure the cell has a strain that costs next to nothing, so no slope is given.", "A small strain leads to a lower energy, so the structure may be unstable, and these results are for it with its symmetry kept.", "The remaining notes are on the crystal's structure and ground state.", "The crystal lies 46 meV per atom above another structure of this formula, one from Alexandria in space group R-3.", "A non-collinear magnetic order, of which none was calculated, is likely to be lower."]}, "run_times": {"this_property": ["r²SCAN+U relaxation in a fixed cell, 5 runs (24 atoms, 90 k-points, spin-polarised): from 44 s (4 steps) to 91 s (12 steps) on 16 vCPUs (AMD EPYC), summing to 5.6 min."]}}